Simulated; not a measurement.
{"formula": "CsAgBiCl6", "space_group": "C2", "property": "band gap", "method": {"name": "HSE06, without phonons or spin–orbit coupling, but for the values that name the coupling", "program": "dft", "known_error": "We have no test on such magnets, and in our tests on 44 magnetic insulators of 3d metals HSE06 missed the measured gap by 0.7 eV on average."}, "notes": ["Whether the gap is direct is judged in the zone of the magnetic cell, which is twice as large as the crystal's primitive cell and folds its bands.", "That is with the moments along c, and is only an estimate, since a magnet's band edges may be other states in the two methods.", "The remaining notes are on the crystal's structure and ground state.", "r²SCAN+rVV10 can choose the wrong magnetic order, or give one to a crystal that really has none."], "caution": "The crystal's structure or ground state is in some doubt; see the notes after the results.", "structure": {"cell": {"a": 7.125, "b": 11.625, "c": 7.58, "beta": 93.67}, "sites": [["Cs", "2a", 0, 0, 0], ["Ag", "2b", 0, 0.6842, 0.5], ["Bi", "2b", 0, 0.3428, 0.5], ["Cl", "4c", 0.1227, 0.5345, 0.7052], ["Cl", "4c", 0.1772, 0.2064, 0.7287], ["Cl", "4c", 0.177, 0.8324, 0.6785]], "relaxed_in": "r²SCAN+rVV10", "starting_structure": "a calculated one from the Alexandria database"}, "values": {"band_gap_eV": 1.6, "gap_type": "indirect", "least_direct_gap_eV": 1.66, "band_gap_with_spin_orbit_eV": 1.59, "sizes_of_the_largest_moments_within_atomic_spheres_μB": {"Ag": 0.43, "Cl": 0.13}}, "ground_state": {"method": "r²SCAN+rVV10", "program": "dft", "energy_above_hull_meV_per_atom": 80, "band_gap_eV": 0.69, "band_gap_with_spin_orbit_eV": 0.68, "magnetic_order": "antiferromagnetic", "kind_of_order_is_decided_in_this_method": false}, "notes_on_the_results": {"notes": ["The gap with spin–orbit coupling is HSE06's, less the 0.01 eV that the coupling takes from the gap in r²SCAN+rVV10 on this structure.", "The coupling changes the ground state's gap by at most a third, and on average narrows its direct gaps by under a third of the least one, so the bands are taken not to be inverted by it.", "The remaining notes are on the crystal's structure and ground state.", "The magnetic order is undecided, since the lowest states are too close to rank with confidence.", "The gap depends on the order: in r²SCAN+rVV10 and on the same k-points, another state, with a net moment of 1.0 μB per formula unit, has a gap that is 0.11 eV narrower."]}, "run_times": {"this_property": ["HSE06 single point with band energies (18 atoms, 12 k-points, bands at 3 k-points, spin-polarised): 80 s on 16 vCPUs (Intel Xeon)."]}}